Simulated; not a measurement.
{"formula": "SrSiO3", "space_group": "Pm-3m", "property": "quasiparticle band gap", "method": {"name": "G₀W₀ from r²SCAN, without phonons or spin–orbit coupling, but for the values that name the coupling", "program": "dft", "known_error": "In our tests on 25 oxides such as SnO₂, CaO and LaAlO₃, G₀W₀ from r²SCAN missed 12 measured band gaps by 0.4 eV on average, either way, and lay 0.3 above 13 edges of absorption."}, "notes": ["For the gap with spin–orbit coupling, each band edge is moved as the coupling moves it in r²SCAN.", "Excitons absorb light below this gap: by some tens of meV in a covalent semiconductor, by up to several tenths of an eV in an oxide, and by 1 to 4 eV where molecular ions or separate groups, such as NO₂⁻ or VO₄³⁻, hold them.", "The DFT code gives the quasiparticle levels, and our own scripts extrapolate them in plane waves and k-points and interpolate them onto a denser mesh of k-points."], "caution": "Some of these results are doubtful; see the notes after them.", "values": {"band_gap_eV": 5.88, "gap_type": "indirect", "valence_top_at": "R", "conduction_bottom_at": "Γ", "least_direct_gap_eV": 6.62, "least_direct_gap_at": "Γ", "numerical_error_eV": 0.06, "quasiparticle_weight_at_valence_top": 0.81, "quasiparticle_weight_at_conduction_bottom": 0.85, "gap_between_the_same_states_in_r²SCAN_eV": 3.77, "gap_between_the_same_states_with_bare_exchange_eV": 13.8, "band_gap_with_spin_orbit_eV": 5.87, "least_direct_gap_with_spin_orbit_eV": 6.59}, "structure": {"cell": {"a": 3.658}, "sites": [["Sr", "1a", 0, 0, 0], ["Si", "1b", 0.5, 0.5, 0.5], ["O", "3c", 0, 0.5, 0.5]], "relaxed_in": "r²SCAN", "starting_structure": "a calculated one from the Materials Project"}, "ground_state": {"method": "r²SCAN", "program": "dft", "energy_above_hull_meV_per_atom": 278, "band_gap_eV": 3.77, "magnetic_order": "none"}, "notes_on_the_results": {"notes": ["Those differ slightly, which adds to the error of any difference between the runs, and can by itself fail a check.", "On 128 k-points, with the screening and the empty bands cut off at 100 eV, G₀W₀'s gap is an unconverged 5.36 eV. Extrapolating the mesh, from 64 and 128 points, changes that by 0.00 eV. Extrapolating the basis, by runs with harder PAW files and cutoffs of up to 600 eV on a coarser mesh, changes it by +0.52 eV. The numerical error is about ±0.06 eV, mostly from the basis.", "Spin–orbit coupling changes r²SCAN's gap by under 0.02 eV.", "The remaining notes are on the crystal's structure and ground state.", "The crystal lies 278 meV per atom above another structure of this formula, a measured one (COD 2006166) in space group C2/c."]}, "run_times": {"this_property": ["G₀W₀@r²SCAN quasiparticle energies with their ground state, 3 runs (5 atoms, 127 bands, 100 eV screening cutoff): from 4 s (16 k-points) to 7 s (128 k-points) on 4 vCPUs (AMD EPYC), summing to 17 s.", "G₀W₀@r²SCAN quasiparticle energies with their ground state, 3 runs (5 atoms, 16 k-points): from 28 s (482 bands, 260 eV screening cutoff) to 11 min (1,649 bands, 600 eV screening cutoff) on 4 vCPUs (AMD EPYC), summing to 14 min.", "r²SCAN single point with band energies (5 atoms, 256 k-points, bands at 10 k-points): 4 s on 4 vCPUs (AMD EPYC).", "r²SCAN+SOC single point with band energies (5 atoms, 256 k-points, with a search for the band edges over many further k-points): 7 s on 4 vCPUs (AMD EPYC).", "Together these used 57 vCPU-minutes."]}}